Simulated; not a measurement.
{"formula": "V3Fe4Ga", "space_group": "R-3m", "property": "orbital make-up of the electronic states", "method": {"name": "r²SCAN, with Löwdin's projections of the states", "program": "our DFT code", "known_error": "In our tests on 61 crystals, our DFT code and VASP agreed within 0.05 eV on a centre and 1 point on a share nine times in ten, but another choice of orbitals often changes a share by 10 to 60% of itself, and typically moves a centre by 0.1 eV, or by 0.3 for an early metal's d and 0.7 for a metal's p."}, "notes": ["Our DFT code projects the states on free atoms' orbitals, made orthogonal by Löwdin's method, and our own script averages over energy, so counts and shares are approximate.", "A shell's centre is the mean energy of the middle 80% of its filled states, over all its element's atoms, and its marks are the means around their 10% and 90% points. Its count includes its share of the bonds, so a formally empty shell has one too.", "Energies are from the Fermi level, and states are counted down to −12 eV, or −17 for V 3d, Ga 4s and Ga 4p. A shell may have gaps between its marks, so its centre is a mean and needn't be a level. Weight in a distant band can pull a mark far out, and the centre too.", "Densities of states are of both spins, and are converged to about 5%, except beside narrow peaks and in dips. Those at the Fermi level are averaged over about 0.1 eV, so beside a steep edge they take in its tail.", "The rest of the states lies in shells that aren't named, such as most elements' outer s, or in no orbital, as between the atoms. Most metals' empty p shells aren't projected on, so their neighbours' counts and shares take in part of that weight.", "The remaining notes are on the crystal's structure and ground state.", "r²SCAN puts the magnetic metals Cr, Fe and Co too low in energy beside many of their compounds, so one that has been made can seem unstable, most of all where that element is among its competing phases.", "r²SCAN can give a metal moments that are too large, or that the real one lacks, and can choose the wrong order."], "values": {"filled_shells": {"V 3d": {"electrons_per_atom": 3.9, "centre_eV": -2.44, "lower_mark_eV": -4.4, "upper_mark_eV": -0.8}, "Fe 3d": {"electrons_per_atom": 6.7, "centre_eV": -2.91, "lower_mark_eV": -4.5, "upper_mark_eV": -0.9}, "Ga 4s": {"electrons_per_atom": 1.3, "centre_eV": -7.78, "lower_mark_eV": -9.4, "upper_mark_eV": -3.4}, "Ga 4p": {"electrons_per_atom": 3.0, "centre_eV": -3.66, "lower_mark_eV": -6.1, "upper_mark_eV": -1.0}}, "states_at_the_fermi_level_per_eV_per_atom": 0.85, "mean_states_per_eV_per_atom_in_ranges_from_the_fermi_level": {"−1.5 to 0 eV": 0.74, "−0.3 to 0 eV": 0.76, "0 to 0.3 eV": 0.91, "0 to 1.5 eV": 1.22}, "shares_at_the_fermi_level_percent": {"Fe 3d": 56, "V 3d": 33, "Ga 4p": 3, "the rest": 8}, "states_at_the_fermi_level_per_eV_per_atom_of_its_element": {"V 3d": 0.74, "Fe 3d": 0.94, "Ga 4s": 0.015, "Ga 4p": 0.22}}, "structure": {"cell": {"a": 4.126, "c": 20.44}, "sites": [["V", "3a", 0, 0, 0], ["V", "6c", 0, 0, 0.2457], ["Fe", "6c", 0, 0, 0.12], ["Fe", "6c", 0, 0, 0.3728], ["Ga", "3b", 0, 0, 0.5]], "relaxed_in": "r²SCAN", "starting_structure": "a calculated one from the Alexandria database"}, "ground_state": {"method": "r²SCAN", "program": "our DFT code", "energy_above_hull_meV_per_atom": 69, "magnetic_order": "ferrimagnetic"}, "notes_on_the_results": {"notes": ["Within 1.5 eV of the Fermi level the density of states, per eV and atom and averaged over about 0.1 eV, is highest (2.06) at the upper end of that range. Within 1.5 eV of the Fermi level it is lowest (0.38) at −0.55 eV."]}, "run_times": {"this_property": ["Our DFT code, r²SCAN single point with density of states (8 atoms, 10×10×10 k-mesh, 19×19×19 k-mesh for the density of states, spin-polarised): 62 s on 16 vCPUs (AMD EPYC)."]}}